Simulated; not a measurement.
{"film": "amorphous GeS₂", "gas": "NH₃", "bond": "S–S", "reaction": "S–S + NH₃ → S–NH₂ + H–S", "method": "Plane-wave PAW DFT in VASP 6.6.1, at Γ, in fixed periodic cells with one molecule and no spin. The learned potential PET-MAD, with D3(BJ), proposed paths from each bond's roomiest sides, chose the bonds that DFT repeats, and chose the optimiser's steps. r²SCAN+rVV10 converged every minimum and saddle on its own forces at 400 eV, and relaxed down both sides of each saddle. Vibrations, and the energies that an outcome or a doubt quotes, are also at those settings. The other energies are single points at those structures, at 600 eV and with harder PAW datasets for most non-metals, in r²SCAN+rVV10, r²SCAN, rev-vdW-DF2 and PBE0-D3(BJ), of which the last three may prefer other structures. The top and the products were also tried as a triplet and with opposed spins, in r²SCAN+rVV10.", "cells": "The film is modelled by 6 periodic cells, with no surface, which were chosen from 10 for a low energy and a wide gap. First a learned NEP potential quenched them from the melt at a median of about 0.5 K/ps under 0.3 GPa, and the learned PET-MAD-S 1.6 annealed those. r²SCAN, in an earlier build of our DFT code, then aged each by keeping whichever of over 100 local disturbances lowered it, and r²SCAN+rVV10 relaxed it to zero stress. This record uses 5 of them, with their atoms relaxed again in VASP.", "atoms_in_a_cell": {"Ge": 34, "S": 68}, "check_against_measurements": "These reactions missed our check against the literature, which is thin, and covers only H₂O and H₂ at Si–O, Ge–O, Si–Si and Si–N. With zero-point energies, r²SCAN+rVV10's lowest energies of reaction were 0.5 to 1.6 eV under four measured enthalpies, in silica, a sodium silicate and amorphous silicon, with one sign right. That mean error of 1.1 eV, or 530% of their size, misses both our first mark of 35% and the looser 0.3 eV that replaced it. Looking afterwards, we found each measured value between our lowest and typical ones, so these quickly made cells' most strained bonds are probably weaker than those that such measurements see. Only two of three measured orders were right, as H₂ came out harder to free from silicon than from its nitride. Two barriers met their mark of 25% on average, which says little: H₂'s release from silicon was 36% too high, and SiO₂'s typical barrier for H₂O matched a value that a model only extrapolates from the growth of cracks.", "known_errors": "In 14 such reactions of small molecules, all four functionals put the top too low against CCSD(T), by 0.16 to 0.23 eV on average (12 to 18%). So their agreement doesn't bound the error, and a rate may be 10³ to 10⁴ times too high at 25 °C, though tunnelling would raise the true one. Their energies of reaction were 0.03 to 0.05 eV off (4 to 8%). At 26 bonds in films, none of them a sulphide or selenide, our second DFT code agreed in r²SCAN+rVV10 to about 0.01 eV (1 to 2%). So did a 2×2×2 mesh, but for In₂O₃ and silicon's Si–Si, where it was 0.05 to 0.08 eV higher (3 to 13%). The search can miss the molecule's lowest pose near a bond, which leaves a barrier too low. The rest is by the learned potential. In a cell twice as wide, tops moved by 0.05 eV on average (3%) and products by 0.08 eV (13%), mostly down. The choice of random bonds leaves a typical value unsure by about 0.2 eV (11% of a top, and 27% of an energy of reaction), and a lowest value depends on these cells' few most strained bonds. In eight cases of silicon's compounds with no metal, a search with twice the effort moved no lowest or median top or energy of reaction by over 0.07 eV (7% of their mean size).", "definitions": "The molecule H–Y splits across one of the film's bonds M–X, to give M–Y and X–H. Here M is S, X is S, and Y is the molecule's N. Energies over the free gas include the strain of making room in a cell of fixed volume, which a surface would spare, and which can outweigh the bonds' own energies in a dense film or for a large molecule. The molecule reacts alone, inside the film. A second molecule, a surface, a charge or a radical can lower the barrier greatly. Other reactions, as where H goes to an atom that isn't bonded to M, weren't searched, and may be easier or end lower. These products too may lie lower once they have moved further apart. The top is the path's highest saddle, and the barrier counts from the lowest minimum found before it, which is usually the intact molecule near the bond or bound to M. Its way through the film to that minimum isn't included, and may be the slower step. The potential also proposed other forms of the molecule and of the products near the path's two ends, and the ways between those and the path weren't followed. The energy of reaction is that of the products' lowest form found. Where the film relaxed lower once the gas was taken away, energies count from that. Rates are for one bond, by harmonic transition-state theory, with no tunnelling or back reaction. Only the molecule, M, X and X's own H vibrate, none more softly than 60 cm⁻¹. A prefactor goes with the barrier as given, and so holds the zero-point term. The rate at 1 bar is the rate once there times the chance that a molecule is there, in equilibrium with an ideal gas, and free energies have each gas at 1 bar. The film needn't last at these temperatures.", "search": "The cells have 26 such bonds, counting each from both ends. The potential searched 26 at random. At the random ones it found a saddle at 14, other bonds reacting too or instead at 9, no path at 1, the molecule falling apart once it was put there at 1 and products that didn't last at 1. Those counts aren't DFT's.", "summary_eV": {"the lowest top over the free gas": {"r²SCAN+rVV10": 0.43, "r²SCAN": 0.67, "rev-vdW-DF2": 0.51, "PBE0-D3(BJ)": 0.46}, "the barrier at the bond with the lowest top": {"r²SCAN+rVV10": 2.01, "r²SCAN": 2.01, "rev-vdW-DF2": 1.9, "PBE0-D3(BJ)": 2.09}, "the lowest energy of reaction": {"r²SCAN+rVV10": -0.44, "r²SCAN": -0.22, "rev-vdW-DF2": -0.31, "PBE0-D3(BJ)": -0.48}, "a typical top over the free gas": {"r²SCAN+rVV10": 1.8, "r²SCAN": 2.06, "rev-vdW-DF2": 1.67, "PBE0-D3(BJ)": 1.85, "note": "It's over 3 bonds. The potential found a path of this reaction's own at only 15 of 26 random bonds. A doubt at one of them: With the gas taken from the path's start, the film relaxes to a form 0.18 eV over its first, so energies over the bare film may be too high by as much, and the barrier off by as much."}, "a typical barrier": {"r²SCAN+rVV10": 2.19, "r²SCAN": 2.21, "rev-vdW-DF2": 2.06, "PBE0-D3(BJ)": 2.18, "note": "It's over 3 bonds. The potential found a path of this reaction's own at only 15 of 26 random bonds. A doubt at one of them: With the gas taken from the path's start, the film relaxes to a form 0.18 eV over its first, so energies over the bare film may be too high by as much, and the barrier off by as much."}, "a typical energy of reaction": {"r²SCAN+rVV10": 0.37, "r²SCAN": 0.61, "rev-vdW-DF2": 0.38, "PBE0-D3(BJ)": 0.34, "note": "It's over 3 bonds. The potential found a path of this reaction's own at only 15 of 26 random bonds. A doubt at one of them: With the gas taken from the path's start, the film relaxes to a form 0.18 eV over its first, so energies over the bare film may be too high by as much, and the barrier off by as much."}}, "methods_agree_on": {"the sign of the lowest energy of reaction": true, "the sign of a typical energy of reaction": true, "the order of the bonds' tops": true, "the order of their energies of reaction": true}, "bonds": [{"cell": 1, "atoms_M_and_X": [88, 44], "chosen_for": "being typical", "outcome": "The path has one saddle. The barrier counts from another minimum of the molecule's, which lies 0.68 eV under the path's start.", "over_the_free_gas_and_the_bare_film_eV": {"before the top": {"r²SCAN+rVV10": -0.46, "r²SCAN": -0.22, "rev-vdW-DF2": -0.46, "PBE0-D3(BJ)": -0.41}, "top": {"r²SCAN+rVV10": 1.29, "r²SCAN": 1.54, "rev-vdW-DF2": 1.28, "PBE0-D3(BJ)": 1.25}, "products": {"r²SCAN+rVV10": 0.18, "r²SCAN": 0.43, "rev-vdW-DF2": 0.18, "PBE0-D3(BJ)": 0.19}}, "barrier_eV": {"r²SCAN+rVV10": 1.75, "r²SCAN": 1.76, "rev-vdW-DF2": 1.74, "PBE0-D3(BJ)": 1.66}, "r²SCAN+rVV10": {"zero-point_energies_to_add_eV": {"before the top": 0.08, "top": -0.03, "products": 0.03}, "top's_imaginary_wavenumber_with_the_rest_of_the_film_held_per_cm": 688, "bare_film": {"M's_neighbours_Å": "S 2.05, S 2.06", "X's_neighbours_Å": "S 2.06, Ge 2.24", "angles_at_X_from_M_degrees": [96], "distances_Å": {"M–X": 2.06}, "Bader_charges": {"M": 0.02, "X": -0.35}, "gap_at_Γ_eV": {"r²SCAN+rVV10": 1.96, "PBE0-D3(BJ)": 3.29}}, "before the top": {"distances_Å": {"M–X": 2.04, "M–Y": 3.74, "Y–H": 1.02, "X–H": 5.04}, "Bader_charges": {"M": 0.02, "X": -0.34, "Y": -1.23, "H": 0.44}, "Y's_neighbours_Å": "H 1.02, H 1.02, H 1.02", "gap_at_Γ_eV": {"r²SCAN+rVV10": 1.84, "PBE0-D3(BJ)": 3.17}}, "top": {"distances_Å": {"M–X": 3.17, "M–Y": 1.73, "Y–H": 1.38, "X–H": 1.55}, "Bader_charges": {"M": 0.4, "X": -0.69, "Y": -1.22, "H": 0.34}, "gap_at_Γ_eV": {"r²SCAN+rVV10": 1.93, "PBE0-D3(BJ)": 3.25}}, "products": {"distances_Å": {"M–X": 3.12, "M–Y": 1.73, "Y–H": 4.31, "X–H": 1.35}, "Bader_charges": {"M": 0.42, "X": -0.3, "Y": -1.23, "H": 0.02}, "Y's_neighbours_Å": "H 1.03, H 1.03, S 1.73", "gap_at_Γ_eV": {"r²SCAN+rVV10": 1.94, "PBE0-D3(BJ)": 3.28}}, "atoms_about_M_at_the_top_Å": "S(M) 0.00 0.00 0.00; N(Y) 0.52 -0.72 -1.48; S 0.17 1.97 -0.37; H(H) -0.22 -1.86 -1.26; H 0.11 -0.27 -2.30; H 1.54 -0.80 -1.54; S(X) -1.35 -2.78 -0.72; Ge -2.88 -1.51 -1.60; Ge 0.85 -3.61 -3.00", "rates": {"25 °C": {"log10_prefactor_per_s": 13.7, "log10_rate_once_there_per_s": -15.9, "log10_rate_at_1_bar_per_s": -16.4, "its_range_over_the_methods": [-20.4, -15.5], "free_energy_of_reaction_eV": 0.64}, "400 °C": {"log10_prefactor_per_s": 12.4, "log10_rate_once_there_per_s": -0.7, "log10_rate_at_1_bar_per_s": -4.5, "its_range_over_the_methods": [-6.4, -4.2], "free_energy_of_reaction_eV": 1.21}, "900 °C": {"log10_prefactor_per_s": 12.0, "log10_rate_once_there_per_s": 4.4, "log10_rate_at_1_bar_per_s": -0.3, "its_range_over_the_methods": [-1.4, -0.1], "free_energy_of_reaction_eV": 1.93}}}}, {"cell": 2, "atoms_M_and_X": [64, 91], "chosen_for": "a low top", "no_result": "r²SCAN+rVV10 gave no result here. The search hadn't ended after 51 DFT calculations."}, {"cell": 2, "atoms_M_and_X": [89, 56], "chosen_for": "a low top and low products", "outcome": "The path has one saddle. The molecule rests on another atom than M, and the barrier includes its move from there, where it may split more easily. The products' lowest form is 0.19 eV under the path's own end.", "over_the_free_gas_and_the_bare_film_eV": {"before the top": {"r²SCAN+rVV10": -1.58, "r²SCAN": -1.34, "rev-vdW-DF2": -1.39, "PBE0-D3(BJ)": -1.64}, "top": {"r²SCAN+rVV10": 0.43, "r²SCAN": 0.67, "rev-vdW-DF2": 0.51, "PBE0-D3(BJ)": 0.46}, "products": {"r²SCAN+rVV10": -0.44, "r²SCAN": -0.22, "rev-vdW-DF2": -0.31, "PBE0-D3(BJ)": -0.48}}, "barrier_eV": {"r²SCAN+rVV10": 2.01, "r²SCAN": 2.01, "rev-vdW-DF2": 1.9, "PBE0-D3(BJ)": 2.09}, "r²SCAN+rVV10": {"zero-point_energies_to_add_eV": {"before the top": 0.13, "top": 0.02, "products": 0.03}, "top's_imaginary_wavenumber_with_the_rest_of_the_film_held_per_cm": 80, "bare_film": {"M's_neighbours_Å": "S 2.05, Ge 2.25", "X's_neighbours_Å": "S 2.05, Ge 2.26", "angles_at_X_from_M_degrees": [104], "distances_Å": {"M–X": 2.05}, "Bader_charges": {"M": -0.31, "X": -0.31}, "gap_at_Γ_eV": {"r²SCAN+rVV10": 1.5, "PBE0-D3(BJ)": 2.79}}, "before the top": {"distances_Å": {"M–X": 2.05, "M–Y": 3.41, "Y–H": 1.03, "X–H": 2.76}, "Bader_charges": {"M": -0.33, "X": -0.34, "Y": -1.31, "H": 0.48}, "Y's_neighbours_Å": "H 1.03, H 1.03, H 1.04, Ge 1.97", "other_bonds_changed": {"made": {"Ge–N(Y)": 1}}, "gap_at_Γ_eV": {"r²SCAN+rVV10": 1.72, "PBE0-D3(BJ)": 3.03}}, "top": {"distances_Å": {"M–X": 2.04, "M–Y": 2.84, "Y–H": 4.37, "X–H": 1.37}, "Bader_charges": {"M": -0.21, "X": -0.03, "Y": -1.32, "H": 0.08}, "other_bonds_changed": {"made": {"Ge–N(Y)": 1}}, "gap_at_Γ_eV": {"r²SCAN+rVV10": 1.51, "PBE0-D3(BJ)": 2.83}}, "products": {"distances_Å": {"M–X": 3.95, "M–Y": 1.76, "Y–H": 4.99, "X–H": 1.35}, "Bader_charges": {"M": 0.04, "X": -0.31, "Y": -1.24, "H": 0.0}, "Y's_neighbours_Å": "H 1.04, H 1.04, S 1.76, Ge 2.04", "other_bonds_changed": {"made": {"Ge–N(Y)": 1}}, "gap_at_Γ_eV": {"r²SCAN+rVV10": 1.85, "PBE0-D3(BJ)": 3.17}}, "atoms_about_M_at_the_top_Å": "S(M) 0.00 0.00 0.00; S(X) -1.40 -0.51 -1.39; Ge 2.00 -1.00 -0.58; H(H) -1.79 -1.70 -0.82; H 0.47 -0.32 2.66; N(Y) 1.12 -1.07 2.38; H 2.04 -0.80 2.75; Ge -0.36 -1.64 -3.26; S -1.86 -3.62 0.27; S -1.49 -1.75 3.55; Ge 0.56 -2.57 3.34", "rates": {"25 °C": {"log10_prefactor_per_s": 14.1, "log10_rate_once_there_per_s": -19.9, "log10_rate_at_1_bar_per_s": -19.9, "its_range_over_the_methods": [-21.3, -18.0], "free_energy_of_reaction_eV": 0.03}, "400 °C": {"log10_prefactor_per_s": 13.1, "log10_rate_once_there_per_s": -1.9, "log10_rate_at_1_bar_per_s": -1.9, "its_range_over_the_methods": [-2.6, -1.1], "free_energy_of_reaction_eV": 0.62}, "900 °C": {"log10_prefactor_per_s": 12.8, "log10_rate_once_there_per_s": 4.2, "log10_rate_at_1_bar_per_s": 2.5, "its_range_over_the_methods": [1.5, 2.5], "free_energy_of_reaction_eV": 1.37}}}}, {"cell": 3, "atoms_M_and_X": [65, 79], "chosen_for": "being typical", "outcome": "The path has 2 saddles. The barrier counts from another minimum of the molecule's, which lies 0.03 eV under the path's start.", "over_the_free_gas_and_the_bare_film_eV": {"before the top": {"r²SCAN+rVV10": -0.37, "r²SCAN": -0.14, "rev-vdW-DF2": -0.38, "PBE0-D3(BJ)": -0.35}, "top": {"r²SCAN+rVV10": 2.31, "r²SCAN": 2.56, "rev-vdW-DF2": 1.99, "PBE0-D3(BJ)": 2.46}, "products": {"r²SCAN+rVV10": 0.36, "r²SCAN": 0.59, "rev-vdW-DF2": 0.37, "PBE0-D3(BJ)": 0.33}}, "barrier_eV": {"r²SCAN+rVV10": 2.68, "r²SCAN": 2.7, "rev-vdW-DF2": 2.36, "PBE0-D3(BJ)": 2.81}, "r²SCAN+rVV10": {"zero-point_energies_to_add_eV": {"before the top": 0.06, "top": -0.06, "products": 0.0}, "top's_imaginary_wavenumber_with_the_rest_of_the_film_held_per_cm": 1045, "each_step's_start,_saddle_and_end_over_the_path's_start,_at_the_search's_settings,_eV": [[0.0, 2.64, 2.02], [2.02, 2.11, 0.71]], "bare_film": {"M's_neighbours_Å": "S 2.02, Ge 2.28", "X's_neighbours_Å": "S 2.02, Ge 2.27", "angles_at_X_from_M_degrees": [105], "distances_Å": {"M–X": 2.02}, "Bader_charges": {"M": -0.28, "X": -0.29}, "gap_at_Γ_eV": {"r²SCAN+rVV10": 1.73, "PBE0-D3(BJ)": 3.0}}, "before the top": {"distances_Å": {"M–X": 2.02, "M–Y": 4.62, "Y–H": 1.02, "X–H": 4.72}, "Bader_charges": {"M": -0.29, "X": -0.3, "Y": -1.18, "H": 0.4}, "Y's_neighbours_Å": "H 1.02, H 1.02, H 1.02", "gap_at_Γ_eV": {"r²SCAN+rVV10": 1.73, "PBE0-D3(BJ)": 3.01}}, "top": {"distances_Å": {"M–X": 2.08, "M–Y": 1.81, "Y–H": 1.58, "X–H": 1.5}, "Bader_charges": {"M": 0.3, "X": -0.21, "Y": -1.13, "H": 0.31}, "gap_at_Γ_eV": {"r²SCAN+rVV10": 1.59, "PBE0-D3(BJ)": 2.87}}, "products": {"distances_Å": {"M–X": 3.15, "M–Y": 1.67, "Y–H": 4.97, "X–H": 1.36}, "Bader_charges": {"M": 0.21, "X": -0.3, "Y": -1.28, "H": -0.01}, "Y's_neighbours_Å": "H 1.02, H 1.02, S 1.67", "gap_at_Γ_eV": {"r²SCAN+rVV10": 1.74, "PBE0-D3(BJ)": 3.03}}, "atoms_about_M_at_the_top_Å": "S(M) 0.00 0.00 0.00; N(Y) -0.93 -0.28 1.53; S(X) -1.71 0.95 -0.72; H(H) -2.03 0.41 0.63; H -0.92 -1.28 1.76; H -0.53 0.26 2.30; Ge 1.35 0.91 -2.17; Ge -1.56 3.23 0.06; S -4.66 0.13 1.48", "rates": {"25 °C": {"log10_prefactor_per_s": 13.8, "log10_rate_once_there_per_s": -31.5, "log10_rate_at_1_bar_per_s": -32.6, "its_range_over_the_methods": [-36.9, -27.2], "free_energy_of_reaction_eV": 0.78}, "400 °C": {"log10_prefactor_per_s": 12.5, "log10_rate_once_there_per_s": -7.5, "log10_rate_at_1_bar_per_s": -11.4, "its_range_over_the_methods": [-13.3, -9.0], "free_energy_of_reaction_eV": 1.32}, "900 °C": {"log10_prefactor_per_s": 12.1, "log10_rate_once_there_per_s": 0.6, "log10_rate_at_1_bar_per_s": -4.0, "its_range_over_the_methods": [-5.1, -2.6], "free_energy_of_reaction_eV": 1.97}}}}, {"cell": 3, "atoms_M_and_X": [94, 74], "chosen_for": "being typical", "no_result": "r²SCAN+rVV10 gave no result here. The search hadn't ended after 88 DFT calculations."}, {"cell": 5, "atoms_M_and_X": [51, 55], "chosen_for": "being typical", "outcome": "The path has 2 saddles. The barrier counts from another minimum of the molecule's, which lies 0.68 eV under the path's start. The molecule rests on another atom than M, and the barrier includes its move from there, where it may split more easily.", "over_the_free_gas_and_the_bare_film_eV": {"before the top": {"r²SCAN+rVV10": -0.33, "r²SCAN": -0.09, "rev-vdW-DF2": -0.31, "PBE0-D3(BJ)": -0.23}, "top": {"r²SCAN+rVV10": 1.81, "r²SCAN": 2.07, "rev-vdW-DF2": 1.75, "PBE0-D3(BJ)": 1.83}, "products": {"r²SCAN+rVV10": 0.56, "r²SCAN": 0.81, "rev-vdW-DF2": 0.58, "PBE0-D3(BJ)": 0.51}}, "barrier_eV": {"r²SCAN+rVV10": 2.14, "r²SCAN": 2.16, "rev-vdW-DF2": 2.06, "PBE0-D3(BJ)": 2.06}, "r²SCAN+rVV10": {"zero-point_energies_to_add_eV": {"before the top": 0.12, "top": 0.11, "products": 0.02}, "top's_imaginary_wavenumber_with_the_rest_of_the_film_held_per_cm": 142, "each_step's_start,_saddle_and_end_over_the_path's_start,_at_the_search's_settings,_eV": [[0.0, 1.45, 0.55], [0.55, 0.67, 0.18]], "bare_film": {"M's_neighbours_Å": "S 2.06, Ge 2.25", "X's_neighbours_Å": "S 2.06, Ge 2.23", "angles_at_X_from_M_degrees": [94], "distances_Å": {"M–X": 2.06}, "Bader_charges": {"M": -0.32, "X": -0.32}, "gap_at_Γ_eV": {"r²SCAN+rVV10": 1.48, "PBE0-D3(BJ)": 2.72}}, "before the top": {"distances_Å": {"M–X": 2.05, "M–Y": 3.06, "Y–H": 1.02, "X–H": 2.54}, "Bader_charges": {"M": -0.33, "X": -0.36, "Y": -1.25, "H": 0.46}, "Y's_neighbours_Å": "H 1.02, H 1.02, H 1.03, Ge 2.18", "other_bonds_changed": {"made": {"Ge–N(Y)": 1}}, "gap_at_Γ_eV": {"r²SCAN+rVV10": 1.57, "PBE0-D3(BJ)": 2.84}}, "top": {"distances_Å": {"M–X": 3.2, "M–Y": 1.8, "Y–H": 1.03, "X–H": 4.46}, "Bader_charges": {"M": 0.04, "X": -0.77, "Y": -1.17, "H": 0.5}, "gap_at_Γ_eV": {"r²SCAN+rVV10": 0.91, "PBE0-D3(BJ)": 2.31}}, "products": {"distances_Å": {"M–X": 3.18, "M–Y": 1.71, "Y–H": 4.21, "X–H": 1.35}, "Bader_charges": {"M": 0.06, "X": -0.34, "Y": -1.22, "H": 0.01}, "Y's_neighbours_Å": "H 1.02, H 1.02, S 1.71", "gap_at_Γ_eV": {"r²SCAN+rVV10": 1.61, "PBE0-D3(BJ)": 2.87}}, "atoms_about_M_at_the_top_Å": "S(M) 0.00 0.00 0.00; N(Y) -1.12 0.55 1.29; Ge -1.69 -0.51 -1.44; H(H) -0.68 1.33 1.79; H -2.00 0.92 0.89; H -1.37 -0.17 1.99; S(X) 1.44 1.96 -2.07; S 1.28 -0.16 3.10; Ge -0.42 2.46 -2.84; S 0.46 3.83 2.65; S -2.83 3.16 2.78", "rates": {"25 °C": {"log10_prefactor_per_s": 12.8, "log10_rate_once_there_per_s": -23.4, "log10_rate_at_1_bar_per_s": -27.0, "its_range_over_the_methods": [-31.4, -25.9], "free_energy_of_reaction_eV": 1.01}, "400 °C": {"log10_prefactor_per_s": 12.8, "log10_rate_once_there_per_s": -3.2, "log10_rate_at_1_bar_per_s": -9.1, "its_range_over_the_methods": [-11.0, -8.6], "free_energy_of_reaction_eV": 1.57}, "900 °C": {"log10_prefactor_per_s": 12.7, "log10_rate_once_there_per_s": 3.6, "log10_rate_at_1_bar_per_s": -2.8, "its_range_over_the_methods": [-4.0, -2.6], "free_energy_of_reaction_eV": 2.26}}}, "doubts": ["Some of these results are doubtful; see the notes after them."], "notes_on_the_results": {"doubts": ["With the gas taken from the path's start, the film relaxes to a form 0.18 eV over its first, so energies over the bare film may be too high by as much, and the barrier off by as much."]}}, {"cell": 5, "atoms_M_and_X": [100, 71], "chosen_for": "a low top", "no_result": "r²SCAN+rVV10 gave no result here. Other bonds reacted."}], "run_times": ["r²SCAN+rVV10 relaxation of the film alone, in VASP, 5 runs (102 atoms): 590 to 1,249 s each on 16 vCPUs (AMD EPYC, Intel Xeon).", "a search for the reaction's paths with the learned potential PET-MAD and D3(BJ), 5 runs (106 atoms): 1,284 to 4,013 s each on 8 vCPUs (AMD EPYC, Intel Xeon).", "r²SCAN+rVV10 search for the saddle and its two sides, in VASP, with the learned potential PET-MAD choosing the steps, 7 runs (106 atoms): 7,884 to 29,109 s each on 16 vCPUs (AMD EPYC, Intel Xeon).", "r²SCAN+rVV10 relaxation of the products, in VASP, with the learned potential PET-MAD choosing the steps, 7 runs (106 atoms): 715 to 1,587 s each on 16 vCPUs (AMD EPYC, Intel Xeon).", "single points in r²SCAN+rVV10, then rev-vdW-DF2, then r²SCAN, then PBE0-D3(BJ), in VASP, 17 runs (4 to 106 atoms): 165 to 7,270 s each on 16 vCPUs (AMD EPYC, Intel Xeon).", "r²SCAN+rVV10 vibrations of the reacting atoms, by finite differences, in VASP, 16 runs (102 to 106 atoms): 1,618 to 10,522 s each on 16 vCPUs (AMD EPYC, Intel Xeon).", "r²SCAN+rVV10 single points with no spin, opposed spins and as a triplet, in VASP, 8 runs (106 atoms): 1,587 to 7,069 s each on 16 vCPUs (AMD EPYC, Intel Xeon).", "r²SCAN+rVV10 relaxation of the film once the gas is taken out, in VASP, with the learned potential PET-MAD choosing the steps, 4 runs (102 atoms): 861 to 2,260 s each on 16 vCPUs (AMD EPYC, Intel Xeon).", "r²SCAN+rVV10 relaxation and vibrations of the free gas, in VASP (4 atoms): 650 s on 16 vCPUs (Intel Xeon)."]}